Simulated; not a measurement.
{"formula": "Y8Ge3SeS4", "space_group": "R-3m", "property": "Bader charges", "method": {"name": "r²SCAN, with Bader's analysis of the density", "program": "our DFT code", "known_error": "In our tests on over 100 crystals, our DFT code's and VASP's mean charges of an element differed by 0.01 e in the median, and by about 0.3 e at most, in perchlorates, where our DFT code's match a calculation with all the electrons."}, "notes": ["A Bader charge is not an oxidation state: in a salt it's usually smaller, and in an alloy it also counts how the atoms share the space.", "Our own script averages the atoms' charges, and gives any maximum of the density on a bond between two like atoms of a non-metal or metalloid to those atoms.", "Electrons between the atoms, as in an electride, count as an atom's unless the density has a maximum there."], "structure": {"cell": {"a": 8.102, "c": 19.711}, "sites": [["Y", "6c", 0, 0, 0.249], ["Y", "18h", 0.1629, 0.8371, 0.0838], ["Ge", "9d", 0.5, 0, 0.5], ["Se", "3b", 0, 0, 0.5], ["S", "3a", 0, 0, 0], ["S", "9e", 0.5, 0, 0]], "relaxed_in": "r²SCAN", "starting_structure": "a calculated one from the Alexandria database"}, "values": {"mean_charges_e": {"Y": 1.77, "Ge": -2.09, "Se": -1.53, "S": -1.58}, "mean_basin_volumes_Å3": {"Y": 15.8, "Ge": 33.3, "Se": 31.2, "S": 29.1}}, "ground_state": {"method": "r²SCAN", "program": "our DFT code", "energy_above_hull_meV_per_atom": 20, "magnetic_order": "none"}, "run_times": {"this_property": ["Our DFT code, r²SCAN single point with Bader charges (16 atoms, 676 k-points): 14 s on 16 vCPUs (AMD EPYC)."]}}